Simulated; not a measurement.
{"formula": "HoFeC2", "space_group": "Amm2", "property": "vacancy", "of": {"defect": "Ho vacancy", "charge": 0}, "method": {"name": "r²SCAN supercell, relaxed in a fixed cell", "program": "our DFT code", "known_error": "In 25 pure metals the vacancy's energy was 0.3 eV from the measured one on average and up to 1.1 eV off; no alloy or metallic compound was checked, and of magnetic compounds only two oxides, whose O vacancies were 0.3 and 0.9 eV too high."}, "notes": ["It is in an antiferromagnetic supercell of 64 atoms that repeats every 9.4 Å.", "The 4f electrons of Ho are held in the core, so their moments are left out, and their number can't change beside a vacancy.", "In the compound the chemical potential of Ho is at most its element's, and wherever it is lower, the vacancy costs less by as much.", "The remaining notes are on the crystal's structure and ground state.", "Ho is calculated as trivalent, with its 4f electrons held in the core, so their moment and levels are left out. Its PAW file is pslibrary's, regenerated with an added f projector that was set by agreement with VASP.", "r²SCAN puts the magnetic metals Cr, Fe and Co too low in energy beside many of their compounds, so one that has been made can seem unstable, most of all where that element is among its competing phases.", "r²SCAN can give a metal moments that are too large, or that the real one lacks, and can choose the wrong order."], "caution": "The crystal's structure or ground state is in some doubt; see the notes after the results.", "structure": {"cell": {"a": 3.629, "b": 4.509, "c": 5.913}, "sites": [["Ho", "2a", 0, 0, 0], ["Fe", "2b", 0.5, 0, 0.4083], ["C", "4e", 0.5, 0.1574, 0.7144]], "relaxed_in": "r²SCAN", "starting_structure": "a calculated one from the Materials Project"}, "values": {"formation_energy_with_its_atom_put_in_its_element_eV": 4.57, "the_same_with_no_atom_moved_eV": 4.86, "element_as": "hcp Ho (space group P6_3/mmc; taken without spin, though weak 5d moments would lower that metal by about 20 meV per atom in r²SCAN with 4f frozen)", "change_of_net_moment_without_4f_moments_muB": 0.0}, "ground_state": {"method": "r²SCAN", "program": "our DFT code", "energy_above_hull_meV_per_atom": 25, "magnetic_order_without_4f_moments": "antiferromagnetic"}, "notes_on_the_results": {"notes": ["Relaxing moves the nearest atoms: 8 C by 0.04 Å outwards on average; 6 Fe by 0.03 Å inwards on average.", "A learned potential (PET-OMat) gave DFT its first guess, and found no other low minimum by pushing the atoms around this vacancy.", "The remaining notes are on the crystal's structure and ground state.", "Against the structure on which the magnetic orders were first compared, the lowest one's relaxation strains the crystal by up to 1.6%."]}, "run_times": {"this_property": ["The learned potential PET-OMat, relaxations of a supercell with a vacancy (63 atoms, 1 defect position): 40 s on 16 vCPUs (AMD EPYC).", "Our DFT code, r²SCAN relaxation in a fixed cell, 2 runs (3×3×3 k-mesh, spin-polarised, 5 steps): 92 s (63 atoms) and 1.8 min (64 atoms) on 16 vCPUs (AMD EPYC).", "Our DFT code, r²SCAN single point, 3 runs (spin-polarised): from 20 s (8 atoms, 1,536 k-points) to 6.3 min (63 atoms, 192 k-points) on 16 vCPUs (AMD EPYC), summing to 7.5 min.", "Our DFT code, r²SCAN single point (8 atoms, 216 k-points, spin-polarised): 34 s on 4 vCPUs (Intel Xeon).", "Together these used 3.1 vCPU-hours.", "Its runs, timed or not, include those on the perfect crystal, but not any shared ones behind its element's energy."]}}